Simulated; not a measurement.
{"property": "core-level binding energies and their shifts (XPS)", "surface": "amorphous SiO₂ with 4.1 Si–CH₃ per nm²", "species": "HCOOH (formic acid), after a reaction on the surface. It has become C2H5O2 (with CH3 from the slab, bonded to the surface's Si). Within the slab 1 Si–C bond opened.", "structure_from": "r²SCAN+rVV10 in our DFT code relaxed it, after a search with a learned potential. That search was for the whole adsorbate and met this product on the way, so other products may lie lower, and the barrier to it wasn't calculated. In that functional it lies at -1.24 eV from the clean slab and the free adsorbate.", "series": ["Core levels of the products of the adsorption of the carboxylic acids, RCOOH, on amorphous SiO₂ with 4.1 Si–CH₃ per nm², changing the group R", "Core levels of the products of the adsorption of HCOOH on the metals, nitrides and oxides that meet in selective deposition, changing the surface", "Core levels of the products of the adsorption of HCOOH on amorphous SiO₂, changing how the surface is ended"], "slab": "The slab was cut from a glass that the learned potential PET-MAD-S 1.6 quenched from the melt, and that r²SCAN+rVV10 relaxed to zero stress. Its lower part is held, and the cut bonds there are capped with H or OH. That potential chose which silanols to condense, and annealed the top, and r²SCAN+rVV10 then chose among several forms. CH₃ took the place of every silanol's OH, and one Si bears two. Here its cell has 56 O, 29 Si, 26 H and 7 C in all, on 1.45 nm², which makes 0.69 of the added species per nm². This is one patch of 1.5 nm² of one glass, whose sites differ from each other and from other patches'. It has strained small rings, and hollows about 5 Å deep. Its CH₃ are crowded, so taking one off can also release strain.", "definition": "A binding energy is the energy that takes one electron out of that atom's core shell, with the other electrons relaxed and the nuclei held, as in the main line of an X-ray photoelectron spectrum (XPS). It counts from the clean face's vacuum level, with the substrate's own lines held where they are on the clean face, as spectra are aligned in practice. A measured spectrum counts from the sample's Fermi level, and so lies several eV lower, so it's the distances between the lines here, the substrate's included, that compare with one. A shift is this line less the other, so that a positive one is a higher binding energy. Its initial-state part is the change in the depth of the shell's Kohn–Sham level without a hole, and its final-state part is the rest, which is negative where the hole is better screened. Satellites, multiplets and vibrations are left out.", "method": "Plane-wave PAW DFT in VASP 6.6.1, in r²SCAN, HSE06 and PBEsol, all on that one structure, with a cutoff of 450 eV, real-space projectors, Gaussian smearing of 0.05 eV, the Γ point, and the Coulomb kernel cut off across the vacuum. The PAW files are O, Si_GW, H and C. Each energy is the difference of two self-consistent total energies, with and without the hole (ΔSCF). The hole is spherical and has no spin, and the rest of the core is frozen. The runs have no spin. The electron leaves the slab. Our own classical correction turns the thin slab, with a hole in every cell, into a thick solid with one hole. It treats the hole as a charge in a layered dielectric (after Komsa and Pasquarello, Phys. Rev. Lett. 110, 095505, 2013), whose permittivity is the slab's own answer to a field in r²SCAN. With a hole the bands' fillings are held, with few or no empty bands, so VASP's warnings of too few bands and of their order are expected. The energy is minimised until a step gains under 3 meV, or for at most 16 steps (twice, if those still gain over 30), in PBEsol from the ground state's orbitals, and then in each other functional from the last one's. That aims at the state which grows out of the ground state, though where the hole pulls an empty level down, electrons can drift into it. Charges are Bader's, from critic2, and count the hole's own. They're only a rough guide to a shift, since a hole makes its atom's basin swell, and the border between two atoms of one element moves easily. So a species' gain of Bader electrons overstates what the hole draws from the slab, most of all where its atom is bonded to the surface. A bond here is a distance within about 0.4 Å of the sum of two covalent radii.", "scale": "The calculation gives only differences, so each functional is made to match one measured line of each element, which no shift depends on: O 1s at 539.9 eV in H2O gas (as given by Ozaki et al., 2016); C 1s at 290.84 eV in CH4 gas (as given by Wang and Chong, 2025); Si 2p3/2 at 107.1 eV in SiH4 gas (our estimate from the 107.3 eV that Ozaki et al., 2016 give for Si 2p, which we take for the doublet's centre).", "known_errors": "Our lab check was on OH, water and small molecules on oxides, half of them on TiO₂. r²SCAN missed 14 measured shifts between two lines of one element in one sample by 0.30 eV on average, or 11% of their mean size (HSE06 by 0.31 eV and PBEsol by 0.29 eV), and by 1.1 at most, and had the right sign in 14 of the 14 of 0.2 eV or more. It missed 4 distances between lines of unlike elements by 0.34 eV on average, or 0.16% (HSE06 by 0.26 eV and PBEsol by 0.53 eV), and by 0.5 at most. That met our own marks. It had no case like this one, with such a species on this sort of substrate, so these values' errors may be larger. On the molecules by which we chose the PAW files, r²SCAN's shifts differed on average from those of all-electron PySCF, whose whole core relaxes, by 0.03 eV for O (2%; 8 molecules; 0.05 eV in the final-state part alone), 0.05 eV for C (1%; 10 molecules; 0.03 eV in the final-state part alone) and 0.18 eV for Si (7%; 6 molecules; 0.11 eV in the final-state part alone). In tests on a few insulators and semiconductors, a line moved by 0.03 eV on average and 0.16 at most with the holes twice as far apart, at the same coverage (21 holes, in PBEsol); by 0.03 eV on average and 0.10 at most with a thicker slab (9 holes, in PBEsol); by 0.01 eV on average and 0.08 at most with a finer k-mesh (15 holes, in PBEsol); by 0.03 eV on average and 0.13 at most with a cutoff of 600 eV and exact projectors (9 holes, in r²SCAN). Between our thin slabs of one compound, the distance of the substrate's own lines from each other varies by up to about 0.4 eV (0.7 in SrTiO₃). No shift of a surface species from a free molecule was checked against measurements, and such a one also has the error of the face's vacuum level. The lines are for this coverage, and include the field of the species in the other cells. In three PBEsol tests outside metals, a quarter of the coverage moved a line by 0.14 to 0.37 eV, or 14 to 27% of the species' change to the vacuum level. A line also depends on its structure: bonds 0.02 Å shorter moved one molecule's Hf 4f by 0.22 eV.", "substrate": {"about": "Its own lines are of a hole on one atom near the clean slab's middle, which is only 5 Å under its outermost atoms, moved by their initial-state shifts to the mean of that element's atoms there.", "binding_energy_eV": {"Si 2p3/2": {"r²SCAN": 108.09, "HSE06": 108.1, "PBEsol": 107.83}, "O 1s": {"r²SCAN": 537.34, "HSE06": 537.28, "PBEsol": 537.31}}, "standard_deviation_of_those_atoms'_levels_in_r²SCAN_eV": {"Si": 0.22, "O": 0.18}, "electronic_permittivity_in_the_slab's_middle_in_r²SCAN": 2.3, "change_of_the_vacuum_level_from_the_clean_face's_in_r²SCAN_eV": -0.12}, "lines": [{"line": "O 1s", "atom": "O1", "which_is": "O in CH2O2, bonded to C, and to Si of the surface", "atoms_like_it_with_itself": 1, "bond_lengths_ang": {"C": [1.42], "surface Si": [1.63]}, "height_over_the_clean_face's_outermost_heavy_atom_ang": -0.5, "binding_energy_eV": {"r²SCAN": 537.4, "HSE06": 537.4, "PBEsol": 537.44}, "shifts": [{"from": "the substrate's own line", "eV": {"r²SCAN": 0.07, "HSE06": 0.12, "PBEsol": 0.13}, "initial-state_part_in_r²SCAN_eV": -0.04, "final-state_part_in_r²SCAN_eV": 0.11}, {"from": "free HCOOH's O bonded to C", "eV": {"PBEsol": -1.53}, "initial-state_part_in_r²SCAN_eV": -0.06, "final-state_part_in_r²SCAN_eV": -1.42}], "in_r²SCAN": {"bader_charge_without_and_with_the_hole_e": [-1.4, -0.78], "species'_gain_of_bader_electrons_with_the_hole": 0.37, "correction_for_the_hole's_images_already_included_eV": 2.28}}, {"line": "C 1s", "atom": "C2", "which_is": "C in CH2O2, bonded to H and 2 O, and to C of the surface", "atoms_like_it_with_itself": 1, "bond_lengths_ang": {"H": [1.1], "O": [1.41, 1.42], "surface C": [1.51]}, "height_over_the_clean_face's_outermost_heavy_atom_ang": -0.3, "binding_energy_eV": {"r²SCAN": 293.25, "HSE06": 293.33, "PBEsol": 293.16}, "shifts": [{"from": "free HCOOH's C bonded to H and 2 O", "eV": {"r²SCAN": -2.47, "HSE06": -2.58, "PBEsol": -2.43}, "initial-state_part_in_r²SCAN_eV": -0.79, "final-state_part_in_r²SCAN_eV": -1.68}], "in_r²SCAN": {"bader_charge_without_and_with_the_hole_e": [1.05, -0.06], "species'_gain_of_bader_electrons_with_the_hole": 0.67, "correction_for_the_hole's_images_already_included_eV": 2.34}}, {"line": "O 1s", "atom": "O3", "which_is": "O in CH2O2, bonded to H and C", "atoms_like_it_with_itself": 1, "bond_lengths_ang": {"H": [0.97], "C": [1.41]}, "height_over_the_clean_face's_outermost_heavy_atom_ang": -1.3, "binding_energy_eV": {"r²SCAN": 538.19, "HSE06": 538.17, "PBEsol": 538.15}, "shifts": [{"from": "the substrate's own line", "eV": {"r²SCAN": 0.86, "HSE06": 0.89, "PBEsol": 0.84}, "initial-state_part_in_r²SCAN_eV": 0.27, "final-state_part_in_r²SCAN_eV": 0.59}, {"from": "free HCOOH's O bonded to H and C", "eV": {"r²SCAN": -2.56, "HSE06": -2.58, "PBEsol": -2.62}, "initial-state_part_in_r²SCAN_eV": -1.37, "final-state_part_in_r²SCAN_eV": -1.19}], "in_r²SCAN": {"bader_charge_without_and_with_the_hole_e": [-1.21, null], "species'_gain_of_bader_electrons_with_the_hole": 0.32, "correction_for_the_hole's_images_already_included_eV": 2.28}}, {"line": "Si 2p3/2", "atom": "Si4", "which_is": "surface Si bonded to 3 O, and to O of the species", "atoms_like_it_with_itself": 1, "bond_lengths_ang": {"O": [1.61, 1.62, 1.64], "species O": [1.63]}, "height_over_the_clean_face's_outermost_heavy_atom_ang": -2.0, "binding_energy_eV": {"r²SCAN": 108.0, "HSE06": 108.03, "PBEsol": 107.75}, "shifts": [{"from": "the substrate's own line", "eV": {"r²SCAN": -0.09, "HSE06": -0.07, "PBEsol": -0.09}, "initial-state_part_in_r²SCAN_eV": -0.11, "final-state_part_in_r²SCAN_eV": 0.02}], "in_r²SCAN": {"bader_charge_without_and_with_the_hole_e": [3.23, 3.48], "correction_for_the_hole's_images_already_included_eV": 2.19}}, {"line": "C 1s", "atom": "C5", "which_is": "surface C bonded to 3 H, and to C of the species", "atoms_like_it_with_itself": 1, "bond_lengths_ang": {"H": [1.09, 1.09, 1.09], "species C": [1.51]}, "height_over_the_clean_face's_outermost_heavy_atom_ang": 1.1, "binding_energy_eV": {"r²SCAN": 290.33, "HSE06": 290.34, "PBEsol": 290.3}, "in_r²SCAN": {"bader_charge_without_and_with_the_hole_e": [-0.03, -1.1], "correction_for_the_hole's_images_already_included_eV": 2.48}}], "agreement_of_the_functionals": {"shifts_whose_sign_they_agree_on": 4, "shifts_whose_sign_they_disagree_on": 0, "other_shifts_within_0.1_eV_of_zero_in_one_or_more": 2, "their_mean_span": "0.07 eV, or 5% of the shifts' mean size"}, "clean_face's_top_atoms'_binding_energies_in_r²SCAN_eV": ["C bonded to 3 H and Si, 0.7 Å deep: 289.31", "Si bonded to 3 O and C, 1.6 Å deep: 107.43", "O bonded to 2 Si, 1.6 Å deep: 537.11", "Si bonded to 2 O and 2 C, 1.8 Å deep: 106.66", "Si bonded to 4 O, 2.1 Å deep: 108.08"], "structure": {"about": "In Å, with z along the outward normal. The atoms with lines are numbered, and the rest of the species and the slab's nearest atoms follow.", "cell_ang": [[12.048, 0.0, 0.0], [-0.184, 12.041, 0.0], [0.0, 0.0, 23.0]], "atoms": ["O1 0.00 0.00 0.00", "C2 1.32 -0.46 0.26", "O3 2.21 -0.02 -0.74", "Si4 -0.77 -0.21 -1.42", "C5 1.71 0.00 1.64", "H 2.33 0.93 -0.64", "H 1.34 -1.55 0.18", "H 2.72 -0.35 1.87", "H 1.70 1.10 1.67", "H 1.01 -0.37 2.38", "O -0.33 0.90 -2.50", "O -2.32 0.10 -1.08", "O -0.42 -1.70 -2.01", "O 4.00 -1.27 -2.69", "H -2.55 -2.56 -1.19", "H 0.88 3.50 -0.05", "O 3.45 -3.33 -1.04", "Si 0.60 -2.29 -3.15", "Si -0.62 1.46 -3.97", "O 1.52 -1.06 -3.58", "H -2.14 2.58 -1.63", "O 2.98 1.08 -3.68", "Si 3.02 -0.55 -3.77", "Si -3.73 0.95 -1.02", "H -1.32 3.06 -0.14", "O -3.14 -0.03 -3.84", "O 1.25 -4.88 -0.51", "Si 2.35 -4.36 -1.58", "O 1.51 -3.54 -2.70"]}, "run_times": ["the ground state of a slab in VASP, in PBEsol and then r²SCAN and then HSE06, with its answer to a field (118 atoms): 1,283 s on 16 vCPUs (AMD EPYC).", "a core hole of a slab in VASP, in PBEsol and then r²SCAN and then HSE06, 5 runs (118 atoms): 443 to 690 s each on 16 vCPUs (AMD EPYC, Intel Xeon)."]}